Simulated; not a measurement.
{"film": "amorphous In–Ga–Zn oxide (In:Ga:Zn = 1:2:1)", "defect": "one F in place of an O", "series": "F atoms in place of O in amorphous In–Ga–Zn oxide (In:Ga:Zn = 1:2:1), from site to site", "method": "Plane-wave PAW DFT in our DFT code, at the one k-point (¼, ¼, ¼) and at the film's own fixed lattice. r²SCAN found the structures, with the middle of a smooth cutoff at 330 eV in the searches and then at 540 eV. HSE06, DD-PBE0 and HISS are single points at those structures, at 510 eV. DD-PBE0 has 1/ε∞ = 0.287 of exact exchange, by the film's calculated ε∞, and HISS is a double range-separated hybrid. An even number of electrons was relaxed without spin, and then tested for a lower magnetic state in r²SCAN, but not in the hybrids. \"HSE06, relaxed\" is no single point, but has each structure converged again in HSE06. At each charge DFT relaxed starting structures about the site. Where a first round of those gave a form of the wanted sort, with an even number of electrons, a learned potential proposed more. The lowest form of that sort was taken, which needn't be the lowest in the cell. Where hops were searched, it then settled, step by step, into any lower minimum that it reaches with its charge kept, either over less than 0.2 eV or, if that minimum is no hop away, by a way no higher than its lowest hop. The film wasn't annealed about it. At +1 it's the ion F⁻ at the chosen O's site, or within 2.5 Å of it. At −1, r²SCAN searched for a form that traps two further electrons on metals, of which one lies within 4.2 Å of that site or of the ion. Where there is none, or the level (+1/−1) lies over the conduction edge, it's a shallow donor as far as this search shows, and any such trap is at most metastable. Its starts had the ion at or beside its site, so that form and level are for an ion that has had no time to diffuse away. Parting into a neutral vacancy and a distant ion is often lower, and is estimated apart, where both were calculated. That adds the vacancy's formation energy to that of the added ion that is its cell's lowest in r²SCAN, with no interaction or barrier. Charge 0 wasn't searched, since all three traps of one electron that we tested gave it to the band in a larger cell. A formation energy has the Fermi level at the same method's conduction edge, counts F from ½F₂ and O from ½O₂ at rest, and has Kumagai and Oba's correction for a charge's images. A level (q/q′) is the Fermi level at which those charges' lowest forms tie. Unless they say otherwise, levels are counted from the same method's conduction edge in the perfect cell, with its atoms at rest, so a positive one is in the band. The valence edge is that cell's highest filled level, and a level under it means that the holes would rather be in the band. Two charges' forms may lie at different places, and what is calculated from both then includes the energy of that move. The edges are from a 2×2×2 mesh through Γ. Electrons that spread over more than a quarter of the atoms are the band's, and give no value. Atoms' charges and spins, lengths and harmonic wavenumbers are r²SCAN's, the last with all but the defect's own atoms held. A free energy adds the ideal gases, those atoms' modes and an O₂'s spin states, less the chosen O's three modes for each O of the film that those atoms include or replace, and no other change in the film's vibrations or edges. To see whether the glass itself had relaxed, each of r²SCAN's forms was undone and relaxed, which can miss a gain. A form one hop away wasn't, and may include one. It's the end of a hop that was recorded, and others may end lower. In, Ga and Zn count as bonded to O, F or N within 2.65, 2.35 and 2.5 Å, and to Cl within 0.35 more. Two anions are bonded within 2.1 Å, or 2.3 with Cl. A metal's count of O leaves out an added O₂. Its bond to O is broken or made if it passes that length by 0.15 Å on both sides. Coordinates are in Å from the middle of the defect's anions, or from the O that has most of a lone hole, as are a form's distances to the chosen site and to other forms. The film's change leaves out any atom that is added or taken out, with its bonds.", "film's_making": "The film is modelled by 8 cubic, periodic and stoichiometric cells of 171 atoms, with no surface and no hydrogen of their own. A learned potential cooled each from a melt, at 10 K/ps from 1,900 to 700 K, at no pressure. r²SCAN relaxed the cells to zero pressure, though a cube keeps a shear stress of about 1 GPa, and aged them: it put a vacancy (neutral, and +2) or a proton at each O, or a hydride beside each metal atom, relaxed, undid that and relaxed again, and kept any form that was over 0.04 eV lower with no O–O or metal–metal bond. A wider search can still find lower ones. A sputtered or ALD film isn't made so, and its structure may differ.", "known_errors": "At 30 sites of ten such defects in three compositions, r²SCAN's search was repeated with up to twice the starts and other random shakes. Of their 55 forms, 51 kept their energy within 0.05 eV. The other four differed by 0.3 to 0.5 eV (20 to 35% of r²SCAN's mean gap), two each way, so a search can miss a lower form. The two that fell were among the five traps beside F or Cl, so the level (+1/−1) may well be too high, there by 0.15 eV. In cells four times as large, relaxed again in r²SCAN at the lower cutoff and with no new search, 55 formation energies moved by 0.13 eV, and 39 levels by 0.12 (root mean squares; both about 9% of that gap). Those of charged added O, of two holes and of two trapped electrons moved by up to 0.5. At the same structures, 16 r²SCAN levels differed in VASP by 0.04 eV, and 47 formation energies by 0.08 (root mean squares; 3 and 6% of that gap). From each method's conduction edge, 27 two-electron levels of added O, and of N, F or Cl in an O's place, lay on average 0.60 eV higher in r²SCAN than in the RPA with G₀W₀'s edge, and 0.42 higher in HSE06 (20 and 14% of G₀W₀'s gap). DD-PBE0's and HISS's differed from the RPA's by 2 and 4% of it (root mean squares).", "lab_check": "No energy or level of this defect in an amorphous film was compared with a measurement, so those and their trends with composition are unchecked. In crystals, the enthalpies of making ZnF₂ and GaF₃ from their metals' oxides and F₂, with O₂ given off, were compared with measured ones, at 298 K and with r²SCAN's harmonic modes. HSE06's were 2.5% off (0.05 eV for each F; a root mean square), within our bar of 0.2 eV, r²SCAN's and DD-PBE0's 3%, and HISS's 6%. In crystalline In₂O₃ and ZnO, r²SCAN's search found no form that traps further electrons. That agrees with measured films of In₂O₃ and (Mg,Zn)O, in which F is a shallow donor, though most of their F gives no carrier. HSE06's gap of amorphous InGaZnO₄ is 21% under measured ones, and DD-PBE0's and HISS's are 8 to 9% over.", "cell": {"atoms": "In18 Ga36 Zn18 O99", "side_Å": 12.81, "film's_density_g/cm³": 5.66}, "site": "cell 7, site 159 (Ga2Zn), an O that was chosen at random, apart from its cell's others", "that_O_in_the_perfect_film": {"its_metals_(and_how_many_O_each_has)": "Ga at 1.84 Å (5 O), Ga at 1.87 Å (4 O), Zn at 2.33 Å (6 O)", "Bader_charge_e": -1.3, "electron's_potential_energy_over_the_mean_at_O_eV": 0.44, "atoms_within_3.5_Å_of_it_xyz": "O 0.00 0.00 0.00; Ga -1.55 -0.75 -0.65; Ga 0.65 1.22 -1.26; Zn 0.36 -1.66 1.60; O -0.41 2.64 -0.71; O -0.70 -1.89 -2.03; O -0.66 -0.41 2.76; Ga -0.11 2.66 1.12; O -2.87 -0.13 0.57; O -1.28 -2.60 0.40; O 2.18 -1.44 -1.39; O 2.38 1.65 -0.91; O -2.25 0.24 -2.14; Ga -2.19 0.43 2.17; O 1.61 2.23 1.74; O 0.66 0.81 -3.14; O -1.65 2.21 2.07; Zn 1.15 -1.28 -2.99"}, "cell's_gap_eV": {"r²SCAN": 1.63, "HSE06": 2.77, "DD-PBE0": 3.84, "HISS": 3.74, "HSE06, relaxed": 2.82}, "calculated_static_permittivity_in_the_correction": 12.2, "charges": [{"charge": "+1", "starting_structures": "26", "it_is": "a fluoride ion", "its_anions": [{"atom": "F", "its_metals_(and_how_many_O_each_has)": "Ga at 1.88 Å (4 O), Ga at 2.24 Å (4 O)", "Bader_charge_e": -0.79}], "from_the_chosen_site_Å": 0.29, "film's_change": {"furthest_move": "Ga by 0.61 Å", "move_over_0.5_Å": "1 Ga", "bonds_made": "1 Ga–O"}, "atoms_within_3.5_Å_xyz": "F 0.00 0.00 0.00; Ga -1.57 -0.92 -0.48; Ga 0.84 1.55 -1.38; O -0.41 2.54 -0.49; O -0.66 -2.02 -1.77; Ga -0.05 2.53 1.34; Zn 0.37 -2.03 1.99; O -2.78 -0.24 0.79; O 2.16 -1.60 -1.08; O 2.45 1.47 -0.64; O -2.20 0.12 -1.93; O -0.53 -0.54 2.91; O -1.18 -2.71 0.66; O 0.73 0.63 -3.04; Ga -2.11 0.28 2.41; O 1.66 2.08 1.96; Zn 1.25 -1.42 -2.75; O -1.57 2.06 2.29", "its_own_atoms'_wavenumbers_cm⁻¹": [433, 239, 175], "formation_energy_eV": {"r²SCAN": -1.33, "HSE06": -1.14, "DD-PBE0": -0.71, "HISS": -0.8, "HSE06, relaxed": -1.11}, "of_which_the_images'_correction_in_r²SCAN_eV": 0.11, "to_add_for_a_free_energy_eV": {"against": "1 bar of F₂ and 0.2 bar of O₂", "100 °C": -0.07, "250 °C": -0.1, "400 °C": -0.13}}, {"charge": "−1", "starting_structures": "50, of which 31 shared their charge with a band, or had no bond to hold it", "it_is": "a fluoride ion, with two electrons trapped near it", "its_anions": [{"atom": "F", "its_metals_(and_how_many_O_each_has)": "Ga at 1.97 Å (5 O), Ga at 2.22 Å (4 O), In at 2.49 Å (3 O)", "Bader_charge_e": -0.83}], "trapped_electrons": {"of_the_highest_filled_level": "In with 3 O has 25% (and gains 0.69 e), Zn with 3 O has 17% (and gains 0.38 e)", "closest_of_those_metals": "In–Zn at 2.55 Å, against 4.32 in the perfect film"}, "from_the_chosen_site_Å": 0.67, "film's_change": {"furthest_move": "In by 2.17 Å", "move_over_0.5_Å": "2 In, 2 Zn, 1 Ga and 4 O", "bonds_broken": "3 In–O, 1 Ga–O and 2 Zn–O", "bonds_made": "1 In–O, 3 Ga–O and 2 Zn–O"}, "atoms_within_3.5_Å_xyz": "F 0.00 0.00 0.00; Ga -1.63 -1.09 -0.15; Ga 1.19 1.54 -1.07; In 2.16 -0.49 1.14; O -0.06 2.55 -0.17; O -0.58 -2.11 -1.47; O -2.11 0.00 -1.68; O -2.67 -0.13 1.09; O 2.66 1.14 -0.12; O 1.00 0.60 -2.72; Zn 1.14 -1.45 -2.32; O 2.36 -1.67 -0.81; Ga 0.22 2.51 1.66; Zn 0.47 -2.03 2.27; O -1.07 -2.77 0.99; Ga -1.96 0.30 2.70; Zn -0.96 0.82 -3.23; O -0.52 -0.64 3.38", "its_own_atoms'_wavenumbers_cm⁻¹": [351, 265, 160], "trapped_electrons'_Kohn–Sham_level_from_the_conduction_edge_eV": {"r²SCAN": -0.18, "HSE06": -0.73, "DD-PBE0": -1.64, "HISS": -1.2, "HSE06, relaxed": -0.88}, "formation_energy_eV": {"r²SCAN": 0.46, "HSE06": 0.27, "DD-PBE0": -0.12, "HISS": 0.15, "HSE06, relaxed": 0.23}, "of_which_the_images'_correction_in_r²SCAN_eV": 0.04, "to_add_for_a_free_energy_eV": {"against": "1 bar of F₂ and 0.2 bar of O₂"}}], "between_the_charges'_forms_in_r²SCAN_Å": {"+1 and −1": 0.4}, "levels_from_the_conduction_edge_eV": {"(+1/−1)": {"r²SCAN": 0.89, "HSE06": 0.7, "DD-PBE0": 0.3, "HISS": 0.47, "HSE06, relaxed": 0.67}}, "stablest_of_these_charges_at_the_conduction_edge,_before_any_hop": {"r²SCAN": "+1", "HSE06": "+1", "DD-PBE0": "+1", "HISS": "+1", "HSE06, relaxed": "+1"}, "those_methods_agree_on_it": true, "formation_energy_of_this_site's_bare_vacancy,_before_any_settling_elsewhere,_by_charge_eV": {"+2": {"r²SCAN": 3.32, "HSE06": 3.51, "DD-PBE0": 4.45, "HISS": 4.59, "HSE06, relaxed": 3.56}, "0": {"r²SCAN": 3.59, "HSE06": 3.38, "DD-PBE0": 3.43, "HISS": 3.66, "HSE06, relaxed": 3.37}}, "energy_of_filling_it_from_½F₂,_with_electrons_at_the_conduction_edge_eV": {"from charge 0 to +1": {"r²SCAN": -4.92, "HSE06": -4.51, "DD-PBE0": -4.14, "HISS": -4.46, "HSE06, relaxed": -4.48}, "from charge +2 to +1": {"r²SCAN": -4.65, "HSE06": -4.65, "DD-PBE0": -5.16, "HISS": -5.39, "HSE06, relaxed": -4.67}}, "if_it_parts_into_that_vacancy_and_a_distant_ion": {"added_ions_compared_in_this_cell": 2, "formation_energy_of_the_lowest_at_−1_eV": {"r²SCAN": -3.41, "HSE06": -3.38, "DD-PBE0": -3.87, "HISS": -3.91, "HSE06, relaxed": -3.42}, "its_sum_with_the_neutral_vacancy's_eV": {"r²SCAN": 0.18, "HSE06": 0.0, "DD-PBE0": -0.44, "HISS": -0.26, "HSE06, relaxed": -0.04}, "that_sum_over_the_searched_form_at_−1_eV": {"r²SCAN": -0.27, "HSE06": -0.28, "DD-PBE0": -0.32, "HISS": -0.4, "HSE06, relaxed": -0.28}, "level_(+1/−1)_with_that_sum,_from_the_conduction_edge_eV": {"r²SCAN": 0.76, "HSE06": 0.57, "DD-PBE0": 0.14, "HISS": 0.27, "HSE06, relaxed": 0.53}}, "repeats": [{"method": "Exact exchange with RPA correlation in our DFT code, on r²SCAN's orbitals, with a screening cutoff of 200 eV and at the same k-point and structures. The program warns of so coarse a mesh, but in one InGaZnO₄ cell a 2×2×2 one moved a level and two barriers of vacancies or H by under 0.01 eV (about 1% of a barrier). The gap and the edge are G₀W₀'s, on r²SCAN, with a 2×2×2 mesh and a screening cutoff of 100 eV, and the images' correction is r²SCAN's.", "cell's_gap_eV": 3.25, "level_(+1/−1)_from_the_conduction_edge_eV": 0.34}], "notes": ["At charge −1, in r²SCAN, the highest filled level lies over the conduction edge or within 0.3 eV of it, so in a larger cell the band may take its electrons.", "At charge −1, the film doesn't go back once the defect is undone, but in r²SCAN stays 0.47 eV over where it began.", "In r²SCAN, HSE06, DD-PBE0, HISS and relaxed HSE06 it's a shallow donor here, unless the ion can leave its site behind, and this form at −1 is at most metastable."], "note_on_the_runs": "A run of rough relaxations has up to four, with the time of all and the steps of the longest.", "run_times": ["rough r²SCAN relaxations of a search, in our DFT code, 31 runs (171 atoms): 167 to 2,815 s each on 4 vCPUs (AMD EPYC, Intel Xeon).", "relaxations with a learned potential, and not DFT (171 atoms): 7 s on one shared H100.", "r²SCAN relaxation and single point, in our DFT code, 3 runs (171 atoms): 175 to 292 s each on 8 vCPUs (AMD EPYC, Intel Xeon).", "single points in HSE06, DD-PBE0, HISS, with the search for lower states, in our DFT code, 2 runs (171 atoms): 43 to 49 s each on one H100.", "HSE06 relaxation and single point, in our DFT code, 2 runs (171 atoms): 25 to 27 s each on one H100.", "r²SCAN force constants by finite differences, in our DFT code, 3 runs (171 atoms): 181 to 318 s each on 8 vCPUs (AMD EPYC, Intel Xeon).", "the molecule F₂ in each method, with its modes, in our DFT code (2 atoms): 127 s on 8 vCPUs (AMD EPYC).", "the molecule O₂ in each method, in our DFT code (2 atoms): 88 s on one H200.", "single point with r²SCAN, then GW, in our DFT code (171 atoms): 56 s on one H100.", "single point with r²SCAN, then the RPA, in our DFT code, 2 runs (171 atoms): 99 to 109 s each on one H100.", "rough r²SCAN relaxations of a search, in our DFT code (171 atoms): 40 s on 8 vCPUs (AMD EPYC).", "r²SCAN relaxation and single point, in our DFT code (171 atoms): 12 s on one H200.", "single points in HSE06, DD-PBE0, HISS, with the search for lower states, in our DFT code (171 atoms): 53 s on one H200.", "HSE06 relaxation and single point, in our DFT code (171 atoms): 22 s on one H200.", "single points in r²SCAN, HSE06, DD-PBE0, HISS, with the search for lower states, in our DFT code (171 atoms): 122 s on one H200.", "single points in HSE06, with the search for lower states, in our DFT code (171 atoms): 40 s on one H200."]}